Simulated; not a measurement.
{"formula": "Pb2ZnO2Br2", "space_group": "C2/m", "property": "relaxed structure and formation energy", "method": {"name": "r²SCAN+rVV10", "program": "dft", "known_error": "On layered crystals in our tests, it missed measured formation enthalpies by 0.08 eV per atom and volumes by 1.9% on average. Its competing phases and elements may have used any of our builds. Put on one zero, their energies agreed within 0.13 meV per atom in nine of ten, but about one magnetic run in fifty ended in another state."}, "notes": ["A learned potential took the relaxation's first steps, and DFT finished it. No distortion of lower symmetry was looked for, except any that an order of spins or orbitals brings, so the crystal may be unstable against one.", "The values with spin–orbit coupling rest on a further run, with no atom moved. All the others leave it out. In our tests on four compounds of Pb, formation energies lay 0.12 eV per atom below measured enthalpies on average without the coupling, and 0.03 below with it.", "The hull is built from a list of measured and predicted phases of these elements, in the same method. Most of those were relaxed by a learned potential and then loosely by DFT, which in a few left the potential's cell as it was.", "Without spin–orbit coupling, which lowers free atoms of Tl, Pb, Bi and Po, the cohesive energy is too high.", "Our list of phases has no other structure of this formula, so none was compared.", "The gap in r²SCAN+rVV10 is typically 20 to 30% too narrow, by our tests.", "With spin–orbit coupling a gap in r²SCAN+rVV10 is usually too narrow, so it needn't be nearer the real one than the gap without."], "values": {"formation_energy_eV_per_atom": -1.319, "energy_above_hull_meV_per_atom": 17, "cohesive_energy_eV_per_atom": 3.68, "band_gap_eV": 2.65, "gap_is_direct": false, "least_direct_gap_eV": 2.83, "density_g_per_cm3": 7.51, "volume_Å3_per_atom": 21.23, "magnetic_order": "none", "formation_energy_with_spin_orbit_eV_per_atom": -1.239, "band_gap_with_spin_orbit_eV": 2.43, "least_direct_gap_with_spin_orbit_eV": 2.58, "dimensions_of_bonding": 2, "is_polar": false, "nearest_neighbours_Å": {"Zn–O": 1.88, "Pb–O": 2.34, "Zn–Br": 2.84}, "neighbours": {"Pb": "3 O (1 at 2.34 and 2 at 2.39 Å) and 3 Br (1 at 3.17 and 2 at 3.33 Å) [2 more Br at 3.65 Å]", "Zn": "2 O at 1.88 Å (180° apart) and 4 Br at 2.84 Å [ZnO₂Br₄ octahedron, angles 86 to 94°]", "O": "1 Zn at 1.88 Å and 3 Pb (1 at 2.34 and 2 at 2.39 Å)", "Br": "2 Zn at 2.84 Å (86° apart) and 3 Pb (1 at 3.17 and 2 at 3.33 Å)"}, "shortest_distances_of_other_pairs_Å": {"Pb–Zn": 3.52, "Pb–Pb": 3.68, "Zn–Zn": 3.87}, "lowest_mixture_of_other_formulas": [{"formula": "Pb9O4Br10", "space_group": "P4/n", "share_of_atoms": 0.548, "formation_energy_eV_per_atom": -1.188, "structure_is_from": "the Materials Project"}, {"formula": "ZnO", "space_group": "P6_3mc", "share_of_atoms": 0.286, "formation_energy_eV_per_atom": -1.665, "structure_is_from": "the Materials Project"}, {"formula": "Pb3O2Br2", "space_group": "Pnma", "share_of_atoms": 0.167, "formation_energy_eV_per_atom": -1.26, "structure_is_from": "the Materials Project"}], "energy_above_that_mixture_meV_per_atom": 17}, "structure": {"cell": {"a": 11.595, "b": 3.871, "c": 7.792, "beta": 121.82}, "sites": [["Pb", "4i", 0.19, 0, 0.7668], ["Zn", "2a", 0, 0, 0], ["O", "4i", 0.1799, 0, 0.0595], ["Br", "4i", 0.4344, 0, 0.6947]], "relaxed_in": "r²SCAN+rVV10", "before_relaxation": {"source": "a calculated one from the Alexandria database", "space_group": "C2/m", "cell": {"a": 11.715, "b": 3.967, "c": 7.988, "beta": 119.9}, "sites": [["Pb", "4i", 0.1958, 0, 0.7746], ["Zn", "2a", 0, 0, 0], ["O", "4i", 0.179, 0, 0.0588], ["Br", "4i", 0.4419, 0, 0.6988]]}}, "notes_on_the_results": {"notes": ["Through its 3 O and 3 Br, Pb shares a face with 1 Zn, edges with 4 Pb and 2 Zn, and corners with 4 Pb (Pb–Br–Pb 140°) and 2 Zn. Through its 2 O and 4 Br, Zn shares faces with 2 Pb, edges with 4 Pb and 2 Zn, and corners with 4 Pb.", "The strongest bonds, judged by their lengths, form layers, and the shortest contact between those is Pb–Br at 3.65 Å.", "The formation energy is relative to fcc Pb, hcp Zn, O₂ molecules and solid Br₂.", "No moments survive from a start with parallel spins.", "The band gap is indirect, from the zone-boundary point k = (1, 0, 0) to a point near k = (1.03, 0, −0.35). The least direct gap lies at a point near k = (1.05, 0, −0.23). Here k is in the reciprocal axes of the conventional cell."]}, "run_times": {"relaxation_and_ground_state": ["The learned potential PET-MAD, first guess at the structure, which DFT may not use (7 atoms): 12 s on 4 vCPUs (Intel Xeon).", "r²SCAN+rVV10 single point, 2 runs (7 atoms): 6 s (45 k-points) and 19 s (60 k-points, spin-polarised) on 4 vCPUs (Intel Xeon).", "r²SCAN+rVV10 relaxation (7 atoms, 60 k-points, 9 steps): 20 s on 4 vCPUs (Intel Xeon).", "r²SCAN+rVV10 relaxation (7 atoms, 288 k-points, 3 steps): 5 s on 16 vCPUs (AMD EPYC).", "r²SCAN+rVV10 single point with band energies (7 atoms, 60 k-points, bands at 150 k-points): 4 s on 16 vCPUs (AMD EPYC).", "r²SCAN+rVV10 single point with band energies, 2 runs (7 atoms, 60 k-points): 9 s (bands at 20 k-points) and 10 s (bands at 32 k-points) on 4 vCPUs (Intel Xeon).", "r²SCAN+rVV10+SOC single point with band energies, 2 runs (7 atoms, 45 k-points): 5 s (with a search for the band edges over many further k-points) and 7 s (bands at 13 k-points) on 16 vCPUs.", "Together these used 11 vCPU-minutes."]}}